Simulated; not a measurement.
{"formula": "Y2FeIr4Ge3", "space_group": "P-4m2", "property": "plasma frequency and Fermi velocity", "method": {"name": "r²SCAN", "program": "The DFT code and BoltzTraP2 26.3.1", "known_error": "In our tests on 28 metals, its plasma frequencies missed the measured ones by 13% in the median and were mostly too high, most of all in the magnets Fe and FeSn, at 1.7 and 2.6 times the measured."}, "notes": ["BoltzTraP2 interpolated the bands from 1066 irreducible k-points. The sums over the Fermi surface are at 300 K, without spin–orbit coupling. The plasma frequency is Drude's, unscreened. All electrons are taken to have one mean free path λ, which isn't calculated. Correlations that make electrons heavier are left out.", "These are the figures of the magnetic order that is given, and can change much with that order.", "The remaining notes are on the crystal's structure and ground state.", "r²SCAN puts the magnetic metals Cr, Fe and Co too low in energy beside many of their compounds, so one that has been made can seem unstable, most of all where that element is among its competing phases.", "r²SCAN can give a metal moments that are too large, or that the real one lacks, and can choose the wrong order."], "structure": {"cell": {"a": 4.135, "c": 10.228}, "sites": [["Y", "2g", 0, 0.5, 0.2513], ["Fe", "1a", 0, 0, 0], ["Ir", "1c", 0.5, 0.5, 0.5], ["Ir", "1d", 0, 0, 0.5], ["Ir", "2g", 0, 0.5, 0.8684], ["Ge", "1b", 0.5, 0.5, 0], ["Ge", "2g", 0, 0.5, 0.6328]], "relaxed_in": "r²SCAN", "starting_structure": "a calculated one from the Alexandria database"}, "values": {"plasma_frequency_eV": 2.15, "rms_fermi_velocity_1e5_m_per_s": 2.59, "resistivity_times_mean_free_path_1e-16_ohm_m2": 30.1, "lowest_plasma_frequency_eV": 1.65, "highest_plasma_frequency_eV": 2.36, "resistivity_times_mean_free_path_along_best_axis_1e-16_ohm_m2": 25.5, "resistivity_times_mean_free_path_along_worst_axis_1e-16_ohm_m2": 47.3}, "ground_state": {"method": "r²SCAN", "program": "dft", "energy_above_hull_meV_per_atom": 48, "magnetic_order": "antiferromagnetic"}, "notes_on_the_results": {"notes": ["The plasma frequency is 2.36 eV in the ab plane and 1.65 along c, with a root mean square of 2.15. On their own k-mesh, these sums have 0.46 states per eV and atom at the Fermi level.", "The resistivity times λ is 25.5 × 10⁻¹⁶ Ω m² in the ab plane and 47.3 along c, with a harmonic mean of 30.1."]}, "run_times": {"this_property": ["r²SCAN single point with band energies, 11 runs (20 atoms, 243 k-points, spin-polarised): from 44 s (bands at 30 k-points) to 3.7 min (bands at 320 k-points) on 16 vCPUs (AMD EPYC), summing to 29 min.", "BoltzTraP2, band interpolation and Boltzmann transport, 5 runs (20 atoms, 14 bands): from 4 s (30 irreducible k-points) to 15 s (1,066 irreducible k-points) on 4 vCPUs (AMD EPYC), summing to 33 s.", "Together these used 7.8 vCPU-hours."]}}